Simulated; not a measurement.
{"formula": "ErPtAs", "space_group": "P6_3/mmc", "property": "band gap", "method": {"name": "HSE06, without phonons or spin–orbit coupling", "program": "our DFT code", "known_error": "In our tests HSE06 closed several narrow gaps, of up to 0.3 eV, and an optical one of 0.75 eV. A zero can also be false where the real crystal has a lower symmetry."}, "notes": ["The remaining notes are on the crystal's structure and ground state.", "Er is calculated as trivalent, with its 4f electrons held in the core, so their moment and levels are left out. Its PAW file is pslibrary's, regenerated with an added f projector that was set by agreement with VASP.", "The ground state's values with spin–orbit coupling are our DFT code's without it, plus the changes that VASP finds in r²SCAN, since our DFT code can't add it with our PAW files that hold 4f electrons in the core."], "caution": "The crystal's structure or ground state is in some doubt; see the notes after the results.", "structure": {"cell": {"a": 4.25, "c": 15.052}, "sites": [["Er", "2a", 0, 0, 0], ["Er", "2b", 0, 0, 0.25], ["Pt", "4f", "1/3", "2/3", 0.1369], ["As", "4f", "1/3", "2/3", 0.6154]], "relaxed_in": "r²SCAN", "starting_structure": "a calculated one from the Materials Project"}, "values": {"band_gap_eV": 0.0}, "ground_state": {"method": "r²SCAN", "program": "our DFT code", "energy_above_hull_meV_per_atom": 14, "band_gap_eV": 0.0, "band_gap_with_spin_orbit_eV": 0.0, "magnetic_order_without_4f_moments": "none"}, "notes_on_the_results": {"notes": ["The remaining notes are on the crystal's structure and ground state.", "Learned potentials relaxed some other structures of this formula and put them higher, and DFT didn't calculate them, so one may still be lower."]}, "run_times": {"this_property": ["Our DFT code, HSE06 single point with band energies (12 atoms, 98 k-points, bands at 2 k-points): 2.9 min on 16 vCPUs (AMD EPYC)."]}}